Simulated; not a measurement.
{"material": "amorphous Sr₂Y₂O₅ on GaN", "family": "amorphous insulators on GaN and silicon carbide", "design": {"channel": "GaN", "host": "Y", "guest": "Sr", "share": 0.5, "nitrogen": 0}, "what": "one cell of amorphous Sr₂Y₂O₅", "formula": "Sr22Y22O55", "method": "Quenched from the melt with the learned potential PET-MAD, which also gave the vibrations, and relaxed with its cell in r²SCAN (our DFT code). The gap with vibrations is from one snapshot, so its difference from the gap at rest is noisy. A gap is at Γ. It passes over one filled level for every 20 anions, and up to as many empty ones that are spread over fewer than ten atoms. The optical permittivity is from r²SCAN in VASP.", "check_against_measurements": {"summary": "Barriers for holes were compared with 18 photoemission values from three groups, mostly of simple oxides on GaN. A change of insulator within one group's values was 0.63 eV off, against 1.03 eV for predicting no change, but among the metal oxides alone it was hardly better than predicting no change. Barriers for electrons failed the same check (1.6 eV off, no better than no change), and oxynitrides, the interface's own dipole and the other properties are unchecked.", "properties": {"barrier for holes": {"bar": "missed, with an error in a change of 0.63 eV, where 0.5 was allowed and predicting no change gives 1.03", "least_change_taken_as_resolved": "0.65 eV"}}, "failed": {"barrier for electrons": "an error in a change of 1.63 eV, against a bar of 0.50 and 1.60 for predicting no change"}}, "known_limit": "Against 12 measured cases on GaN and SiC, ten of this method's conduction edges were within about 0.8 eV, as often high as low. MgO's was about 3 eV too low, and that of an oxide of Al and Ti 1.5 eV too high. So a change in the barrier for electrons between insulators was no better than predicting none.", "caveats": ["By our own rule, a cell is partly crystallised if its cations' strongest Bragg peak is over half a perfect crystal's. Glassy ones have 0.15 to 0.4 of it, and some lie between.", "The hybrid's gaps of these glasses can miss those of real films by about 2 eV either way. Silica's is 9.9 eV against a measured 8.9 (Afanas'ev and Stesmans, 2000), and MgO's barriers on GaN are 2.3 eV for holes and 0.1 for electrons, against a measured 1.2 and 2.8 (Supardan and colleagues, 2019)."], "quench_ps": 13.8, "partly_crystallised": false, "density_g_cm3": 4.557, "optical_permittivity_zz": 3.46, "gap_ev": {"r2scan": 3.237, "hse06": 4.18, "dielectric_dependent_pbe0": 5.238, "dielectric_dependent_pbe0_with_vibrations": 5.16}, "cations": {"Sr": {"anions_around": 5.455, "median_bond_angstrom": 2.53}, "Y": {"anions_around": 5.455, "median_bond_angstrom": 2.263}}, "largest_force_left_ev_angstrom": 0.042, "structure_from_learned_potential": {"lattice_angstrom": [[12.098, 0.0, 0.0], [0.0, 12.098, 0.0], [0.0, 0.0, 12.098]], "sites_fractional": [["O", 0.953, 0.9985, 0.0803], ["Sr", 0.1791, 0.667, 0.4532], ["Sr", 0.9048, 0.6224, 0.3967], ["Sr", 0.0239, 0.1866, 0.082], ["O", 0.3748, 0.7471, 0.8501], ["O", 0.0113, 0.6811, 0.5794], ["Y", 0.5162, 0.699, 0.5566], ["Sr", 0.3687, 0.9478, 0.7908], ["Sr", 0.0311, 0.501, 0.6726], ["Y", 0.2323, 0.7189, 0.7422], ["O", 0.8959, 0.2653, 0.756], ["O", 0.5129, 0.7735, 0.1378], ["Sr", 0.9674, 0.8514, 0.7163], ["Y", 0.6353, 0.4528, 0.3642], ["O", 0.5127, 0.5726, 0.4294], ["O", 0.7033, 0.2797, 0.2981], ["O", 0.5887, 0.5929, 0.6786], ["O", 0.479, 0.0994, 0.4673], ["Sr", 0.4129, 0.2161, 0.3263], ["O", 0.5402, 0.4756, 0.1952], ["Y", 0.873, 0.6647, 0.9327], ["Sr", 0.1802, 0.422, 0.9034], ["O", 0.9967, 0.301, 0.2494], ["O", 0.7801, 0.778, 0.0394], ["O", 0.6979, 0.0234, 0.841], ["Y", 0.3726, 0.4523, 0.1266], ["O", 0.6498, 0.3459, 0.861], ["Y", 0.7988, 0.1195, 0.7242], ["O", 0.2002, 0.8343, 0.0836], ["Sr", 0.669, 0.3432, 0.1031], ["O", 0.0849, 0.1071, 0.5703], ["O", 0.156, 0.5835, 0.8097], ["Y", 0.1632, 0.3776, 0.2882], ["O", 0.8824, 0.5299, 0.797], ["Y", 0.5725, 0.0716, 0.957], ["O", 0.3814, 0.0157, 0.2509], ["O", 0.9793, 0.6289, 0.0859], ["Sr", 0.1895, 0.906, 0.2687], ["O", 0.6611, 0.0209, 0.3301], ["Y", 0.6546, 0.17, 0.4451], ["O", 0.6887, 0.7655, 0.5456], ["Y", 0.4234, 0.933, 0.4471], ["Y", 0.0984, 0.9309, 0.9576], ["O", 0.1244, 0.4524, 0.1121], ["Y", 0.1316, 0.2769, 0.5461], ["O", 0.8801, 0.3043, 0.0297], ["Sr", 0.3299, 0.1254, 0.0704], ["O", 0.3266, 0.6249, 0.0982], ["O", 0.6557, 0.185, 0.6286], ["Sr", 0.0758, 0.1505, 0.7774], ["O", 0.1742, 0.89, 0.7875], ["O", 0.7745, 0.4677, 0.4945], ["Y", 0.5455, 0.9389, 0.199], ["O", 0.2926, 0.2953, 0.1869], ["O", 0.451, 0.3758, 0.706], ["O", 0.5434, 0.33, 0.463], ["O", 0.8458, 0.1817, 0.4501], ["O", 0.7794, 0.7335, 0.2974], ["O", 0.2686, 0.3007, 0.4381], ["Sr", 0.8076, 0.0905, 0.2214], ["O", 0.4453, 0.1318, 0.8229], ["O", 0.2499, 0.537, 0.3007], ["O", 0.9772, 0.8135, 0.9212], ["O", 0.1525, 0.3313, 0.7113], ["O", 0.4388, 0.9605, 0.0011], ["Sr", 0.3832, 0.4506, 0.5253], ["Y", 0.1491, 0.6358, 0.15], ["Sr", 0.6604, 0.8866, 0.6986], ["Y", 0.8221, 0.9297, 0.9506], ["O", 0.5133, 0.223, 0.0414], ["Sr", 0.7818, 0.6323, 0.6547], ["Y", 0.727, 0.8621, 0.4024], ["O", 0.8245, 0.9767, 0.601], ["Sr", 0.6806, 0.6484, 0.1438], ["O", 0.7958, 0.7786, 0.7938], ["Sr", 0.4211, 0.6754, 0.2878], ["O", 0.3723, 0.4263, 0.9492], ["Sr", 0.9239, 0.8128, 0.1812], ["Y", 0.9399, 0.041, 0.4852], ["O", 0.0408, 0.41, 0.4608], ["Sr", 0.6494, 0.3901, 0.6463], ["O", 0.7837, 0.5123, 0.018], ["Y", 0.4788, 0.3035, 0.8735], ["O", 0.1627, 0.1107, 0.9621], ["O", 0.4615, 0.878, 0.6191], ["O", 0.3335, 0.6345, 0.6132], ["O", 0.2962, 0.8134, 0.3948], ["Y", 0.9279, 0.4577, 0.126], ["O", 0.9348, 0.0223, 0.8245], ["O", 0.0767, 0.7251, 0.2917], ["O", 0.9, 0.9473, 0.3419], ["Sr", 0.4445, 0.5616, 0.8018], ["Y", 0.8227, 0.381, 0.877], ["Sr", 0.4522, 0.1905, 0.6312], ["O", 0.8198, 0.4821, 0.2676], ["Y", 0.3723, 0.7856, 0.0258], ["O", 0.681, 0.0114, 0.0866], ["O", 0.541, 0.8313, 0.3668], ["Y", 0.8791, 0.3462, 0.3842]]}, "structure_after_r2scan": {"lattice_angstrom": [[11.929, 0.056, 0.08], [0.056, 12.107, -0.292], [0.08, -0.292, 12.027]], "sites_fractional": [["O", 0.9494, 0.9918, 0.0552], ["Sr", 0.1896, 0.6685, 0.4571], ["Sr", 0.9036, 0.6318, 0.3996], ["Sr", 0.0404, 0.1802, 0.0861], ["O", 0.3408, 0.7568, 0.859], ["O", 0.0463, 0.6837, 0.6084], ["Y", 0.4907, 0.6962, 0.5809], ["Sr", 0.357, 0.9469, 0.7947], ["Sr", 0.0342, 0.4919, 0.6713], ["Y", 0.1817, 0.7192, 0.7541], ["O", 0.8959, 0.2562, 0.7397], ["O", 0.5276, 0.7739, 0.1328], ["Sr", 0.9606, 0.8575, 0.6949], ["Y", 0.6268, 0.459, 0.3716], ["O", 0.506, 0.5771, 0.4438], ["O", 0.7071, 0.2838, 0.2959], ["O", 0.5654, 0.5989, 0.7034], ["O", 0.4868, 0.0998, 0.4602], ["Sr", 0.4087, 0.2147, 0.3237], ["O", 0.5343, 0.4831, 0.2049], ["Y", 0.891, 0.6647, 0.9197], ["Sr", 0.1641, 0.3975, 0.9099], ["O", 0.9865, 0.3123, 0.2372], ["O", 0.8004, 0.78, 0.0351], ["O", 0.6897, 0.0257, 0.8335], ["Y", 0.3552, 0.4534, 0.1392], ["O", 0.6632, 0.3075, 0.8843], ["Y", 0.793, 0.1168, 0.7144], ["O", 0.1911, 0.8381, 0.0853], ["Sr", 0.6586, 0.3523, 0.1082], ["O", 0.076, 0.089, 0.5663], ["O", 0.1673, 0.5562, 0.8118], ["Y", 0.1589, 0.3803, 0.3011], ["O", 0.8716, 0.5219, 0.7895], ["Y", 0.5723, 0.0851, 0.9577], ["O", 0.3833, 0.0138, 0.2518], ["O", 0.9827, 0.6322, 0.0763], ["Sr", 0.1849, 0.9194, 0.276], ["O", 0.6907, 0.0199, 0.3296], ["Y", 0.6574, 0.1743, 0.4418], ["O", 0.6743, 0.7528, 0.5509], ["Y", 0.4166, 0.9366, 0.4464], ["Y", 0.0944, 0.9234, 0.9478], ["O", 0.1409, 0.47, 0.1354], ["Y", 0.1126, 0.2609, 0.543], ["O", 0.9753, 0.331, 0.9839], ["Sr", 0.33, 0.1205, 0.0714], ["O", 0.3297, 0.6333, 0.1118], ["O", 0.6525, 0.1885, 0.6246], ["Sr", 0.0781, 0.132, 0.7754], ["O", 0.1642, 0.9137, 0.7697], ["O", 0.7661, 0.4717, 0.5002], ["Y", 0.5543, 0.9407, 0.194], ["O", 0.2755, 0.2851, 0.1888], ["O", 0.4509, 0.3707, 0.7165], ["O", 0.5389, 0.3332, 0.4636], ["O", 0.8552, 0.1906, 0.4483], ["O", 0.795, 0.7598, 0.3066], ["O", 0.2562, 0.2857, 0.4405], ["Sr", 0.8204, 0.0985, 0.2145], ["O", 0.4373, 0.1367, 0.8324], ["O", 0.2773, 0.5159, 0.3283], ["O", 0.0284, 0.7693, 0.871], ["O", 0.1517, 0.3128, 0.7046], ["O", 0.4507, 0.9607, 0.0069], ["Sr", 0.3688, 0.4469, 0.5198], ["Y", 0.1478, 0.6512, 0.1453], ["Sr", 0.6498, 0.8811, 0.704], ["Y", 0.8094, 0.9331, 0.9431], ["O", 0.5038, 0.2309, 0.0561], ["Sr", 0.7584, 0.625, 0.6646], ["Y", 0.7081, 0.8646, 0.4226], ["O", 0.8103, 0.9665, 0.5729], ["Sr", 0.7008, 0.6522, 0.1451], ["O", 0.7983, 0.7847, 0.7975], ["Sr", 0.4339, 0.6758, 0.2883], ["O", 0.36, 0.4227, 0.9598], ["Sr", 0.9337, 0.8261, 0.1817], ["Y", 0.9402, 0.0406, 0.4656], ["O", 0.0375, 0.4089, 0.4617], ["Sr", 0.6416, 0.3892, 0.6521], ["O", 0.7912, 0.4928, 0.0222], ["Y", 0.4787, 0.3072, 0.8826], ["O", 0.1685, 0.0934, 0.9593], ["O", 0.4577, 0.887, 0.6186], ["O", 0.3161, 0.635, 0.6212], ["O", 0.2972, 0.8133, 0.3913], ["Y", 0.9427, 0.4615, 0.1233], ["O", 0.9239, 0.0149, 0.8171], ["O", 0.0696, 0.7167, 0.2993], ["O", 0.9894, 0.995, 0.3005], ["Sr", 0.3889, 0.5576, 0.8044], ["Y", 0.8361, 0.3724, 0.8746], ["Sr", 0.4459, 0.1856, 0.6351], ["O", 0.8211, 0.4978, 0.2692], ["Y", 0.373, 0.7901, 0.0321], ["O", 0.6878, 0.0205, 0.0795], ["O", 0.5411, 0.844, 0.3587], ["Y", 0.8726, 0.355, 0.3806]]}, "run_times": ["r²SCAN and HSE06 on the channel's crystal in our DFT code (4 atoms): 11 s on 16 vCPUs (Intel Xeon).", "melt, quench and vibrations of the glass with PET-MAD, 6 runs (99 atoms): 1,031 to 2,502 s each on 4 vCPUs (AMD EPYC).", "r²SCAN relaxation of the glass in our DFT code, 6 runs (99 atoms): 324 to 626 s each on 16 vCPUs (AMD EPYC, Intel Xeon).", "levels of the glass in our DFT code, once with HSE06 and twice with dielectric-dependent PBE0, 6 runs (99 atoms): 222 to 485 s each on 16 vCPUs (AMD EPYC, Intel Xeon).", "melt and quench of the insulator on the channel with PET-MAD, 10 runs (285 atoms): 1,212 to 2,802 s each on 16 vCPUs (AMD EPYC).", "r²SCAN relaxation of the stack in our DFT code, 10 runs (375 atoms): 460 to 1,153 s each on 16 vCPUs (AMD EPYC, Intel Xeon)."]}